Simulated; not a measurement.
{"formula": "Ga2(SeO4)3", "space_group": "R-3", "property": "quasiparticle band gap", "method": {"name": "G₀W₀ from r²SCAN, without phonons or spin–orbit coupling, but for the values that name the coupling", "program": "dft", "known_error": "In our tests on 25 oxides such as SnO₂, CaO and LaAlO₃, G₀W₀ from r²SCAN missed 12 measured band gaps by 0.4 eV on average, either way, and lay 0.3 above 13 edges of absorption."}, "notes": ["For the gap with spin–orbit coupling, each band edge is moved as the coupling moves it in r²SCAN.", "Excitons absorb light below this gap: by some tens of meV in a covalent semiconductor, by up to several tenths of an eV in an oxide, and by 1 to 4 eV where molecular ions or separate groups, such as NO₂⁻ or VO₄³⁻, hold them.", "The DFT code gives the quasiparticle levels, and our own scripts extrapolate them in plane waves and k-points and interpolate them onto a denser mesh of k-points.", "Coordinates of k are in the reciprocal axes of the conventional cell."], "caution": "Some of these results are doubtful; see the notes after them.", "values": {"band_gap_eV": 6.1, "gap_type": "indirect, but nearly direct", "valence_top_at": "near k = (0.09, −0.06, 0.81)", "conduction_bottom_at": "Γ", "least_direct_gap_eV": 6.13, "least_direct_gap_at": "Γ", "numerical_error_eV": 0.06, "quasiparticle_weight_at_valence_top": 0.78, "quasiparticle_weight_at_conduction_bottom": 0.83, "gap_between_the_same_states_in_r²SCAN_eV": 3.63, "gap_between_the_same_states_with_bare_exchange_eV": 13.9, "band_gap_with_spin_orbit_eV": 6.1, "least_direct_gap_with_spin_orbit_eV": 6.12}, "structure": {"cell": {"a": 8.386, "c": 22.788}, "sites": [["Ga", "6c", 0, 0, 0.1428], ["Ga", "6c", 0, 0, 0.3496], ["Se", "18f", 0.0022, 0.2894, 0.7489], ["O", "18f", 0.0151, 0.8088, 0.1874], ["O", "18f", 0.045, 0.1994, 0.0879], ["O", "18f", 0.0965, 0.221, 0.3985], ["O", "18f", 0.0994, 0.2216, 0.6995]], "relaxed_in": "r²SCAN", "starting_structure": "a calculated one from the Materials Cloud three-dimensional crystals database, as copied in the data set Massive Atomic Diversity"}, "ground_state": {"method": "r²SCAN", "program": "dft", "energy_above_hull_meV_per_atom": 0, "band_gap_eV": 3.63, "magnetic_order": "none"}, "notes_on_the_results": {"notes": ["At their nearest, the two edges' k-points lie 0.23 Å⁻¹ apart.", "Other k-points, in another valley or along a flat band, lie so near an edge in energy that whether the gap is direct is too close to tell. Taken at face value, the valence band is 0.03 eV lower at the zone-boundary point k = (0.5, 0, 0.5) than at a point near k = (0.09, −0.06, 0.81).", "On 16 k-points, with the screening and the empty bands cut off at 100 eV, G₀W₀'s gap is an unconverged 5.98 eV. Extrapolating the mesh, from 8 and 16 points, changes that by −0.02 eV. Extrapolating the basis, by runs with harder PAW files and cutoffs of up to 260 eV on a coarser mesh, and by a remainder that is fitted to higher cutoffs in small cells, changes it by +0.14 eV. The numerical error is about ±0.06 eV, mostly from the basis.", "Spin–orbit coupling changes r²SCAN's gap by under 0.02 eV."]}, "run_times": {"this_property": ["G₀W₀@r²SCAN quasiparticle energies with their ground state, 2 runs (34 atoms): 16 s (2×2×2 k-mesh, 1,197 bands, 100 eV screening cutoff) and 38 s (1 k-point, 2,389 bands, 165 eV screening cutoff) on 16 vCPUs.", "G₀W₀@r²SCAN quasiparticle energies with their ground state, 2 runs (34 atoms): 29 s (16 k-points, 1,197 bands, 100 eV screening cutoff) and 57 s (1 k-point, 4,566 bands, 260 eV screening cutoff) on 60 vCPUs.", "G₀W₀@r²SCAN quasiparticle energies with their ground state, 2 runs (34 atoms, 1 k-point): 10 s (1,197 bands, 100 eV screening cutoff) and 28 s (1,292 bands, 105 eV screening cutoff) on 4 vCPUs (AMD EPYC).", "r²SCAN single point with band energies, 2 runs (34 atoms, 25 k-points, bands at 2 k-points): 7 to 8 s each on 4 vCPUs (AMD EPYC).", "r²SCAN+SOC single point with band energies (34 atoms, 25 k-points, with a search for the band edges over many further k-points): 29 s on 16 vCPUs (Intel Xeon).", "Together these used 1.9 vCPU-hours."]}}